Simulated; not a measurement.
{"material": "A free film of rock salt (Fm-3m) AlN with (100) faces, 4 layers of cations thick, at its crystal's own lattice, bare", "series": ["A free film of rock salt (Fm-3m) AlN with (100) faces, at its crystal's own lattice, bare. What changes is the thickness.", "A free film of a compound in the phase rock salt (Fm-3m) with (100) faces, 4 layers of cations thick, at its crystal's own lattice, bare. What changes is the compound."], "method": "Plane-wave PAW DFT in VASP 6.6.1, with static nuclei and a 600 eV cutoff, on a neutral periodic film of Al4N4 with 14 Å of vacuum and a dipole correction. It was cut from the crystal's r²SCAN+rVV10 structure (indexed on a cell of 4.030, 4.030 and 4.030 Å at 90.0°, 90.0° and 90.0°), with a face of 2.850 × 2.850 Å at 90.0°. Energies are on a 3×5 k-mesh that is shifted off Γ. Levels are on a 6×6 one with Γ, which can miss a band's edge, and so are HSE06's energies, as differences from r²SCAN+rVV10's. One-shot HSE06 is HSE06's energy and levels on r²SCAN+rVV10's orbitals, without self-consistency. There is no vibrational energy, substrate or electrode. The learned potential PET-MAD, with an electrostatic term of ours, relaxed 109 arrangements of a face on 1 cut between the layers of cations, with the inside held, and then 10 whole films. With its steps, r²SCAN+rVV10 relaxed 1 structure. No larger cell was searched, and no other phase unless the film fell into it. Every atom was free, with no symmetry. The other functionals' values are single points on that structure and on its crystal's. By our own marks, a film keeps its phase if at most a twentieth of its middle layers' bonds break, as few are new, and as vectors they lie within 0.35 Å of the crystal's on average. A bond that moves by over 1.2 Å counts as broken.", "known_errors": ["r²SCAN+rVV10's bare surface energies, as means over Wulff shapes, against 17 measured on oxides, nearly all by calorimetry on powders: 28% off on average (our mark is 25%), and 7 are too large in size; the changes between them are 79% off (mark 50%), and 37 of 49 go the right way. This missed our marks. The measurements disagree too: monoclinic ZrO2 has 3.45 J/m² by its heat of solution (Radha et al., 2009), and 1.93 by that of adsorbing water (Drazin and Castro, 2015).", "r²SCAN+rVV10's shifts of the outer atoms, against 18 from diffraction on TiO2, Al2O3, MgO and ZnO: 64% off on average (our mark is 40%), and 12 are too large in size; 16 of 18 have the right sign. This missed our marks.", "The crystals' ionisation energies in HSE06, one-shot or self-consistent, against 9 from photoemission on oxides and GaN: 7% off on average (our mark is 10%), and 3 are too large in size; the changes between them are 71% off (mark 50%), and 24 of 27 go the right way. This missed our marks.", "A search with twice the effort, from another seed, found a lower form, by over 0.02 J/m², in 0 of 40 bare films that keep their phase. The largest gain was 0.00 J/m², or 0% of their mean surface energy.", "The records give the forms so found, but a film with no such start may have missed as much.", "In PBEsol, Quantum ESPRESSO's energies for each area differ from VASP's by 1.1% on average, in 82 of our bare films.", "On average over the 39 of our bare AlN films that had both, one-shot HSE06 differs from self-consistent HSE06 by 0.2% in the energy for each area, +0.12 eV (+1.9%) in the ionisation energy and +0.01 eV (+0.3%) in the gap."], "thickness_at_the_crystal's_density_nm": 0.81, "r²SCAN+rVV10_phase": "Of the 12 bonds that its middle has as cut, it has broken 0, and it has made 0 new. As vectors they lie 0.01 Å from the crystal's. The coordination there is 6.0. So it keeps its phase.", "energies": {"about": "The film's energy over that of its crystal, for the area of its two faces, so it's their mean.", "surface_energy_J_per_m2": {"r²SCAN+rVV10": 1.807, "r²SCAN": 1.541, "PBEsol": 1.513, "LDA": 1.71, "one-shot HSE06": 1.489, "HSE06": 1.489, "spread_as_percent_of_the_main_value": 18}, "the_compound's_usual_phase": "wurtzite (P6₃mc)", "the_film's_energy_over_that_phase's_crystal_meV_per_cation": {"r²SCAN+rVV10": 747.0, "r²SCAN": 721.5, "PBEsol": 590.6, "LDA": 621.5, "one-shot HSE06": 691.7, "HSE06": 690.6}, "its_own_crystal's_part_of_that_meV_per_cation": {"r²SCAN+rVV10": 289.1, "r²SCAN": 331.0, "PBEsol": 207.2, "LDA": 188.1, "one-shot HSE06": 314.4, "HSE06": 313.3}}, "r²SCAN+rVV10_stress": {"about": "The film's stress beyond its crystal's, as the mean of its two faces. It's positive where a face would shrink, and x is along the cell's first axis.", "surface_stress_N_per_m": {"xx": 6.17, "yy": 6.16, "xy": 0.0}}, "levels_eV": {"the_top's_vacuum_over_the_bottom's": {"r²SCAN+rVV10": 0.0, "r²SCAN": 0.0, "PBEsol": 0.0, "LDA": 0.0, "HSE06": 0.0}, "about_the_edges": "Against the vacuum beside each face. The film's own edges are its last filled and first empty levels, wherever in the film they lie. The crystal's edges are those of the bulk, placed by the mean potential at the middle layers' cations, so they leave out surface states and confinement.", "the_film's_own_edges": {"r²SCAN+rVV10": {"top": {"ionisation_energy": 5.0, "electron_affinity": 1.22}, "bottom": {"ionisation_energy": 5.0, "electron_affinity": 1.22}, "gap": 3.77}, "one-shot HSE06": {"top": {"ionisation_energy": 5.57, "electron_affinity": 1.15}, "bottom": {"ionisation_energy": 5.57, "electron_affinity": 1.15}, "gap": 4.42}, "HSE06": {"top": {"ionisation_energy": 5.44, "electron_affinity": 1.08}, "bottom": {"ionisation_energy": 5.44, "electron_affinity": 1.08}, "gap": 4.36}}, "the_crystal's_edges": {"r²SCAN+rVV10": {"top": {"ionisation_energy": 4.81, "electron_affinity": -0.75}, "bottom": {"ionisation_energy": 4.81, "electron_affinity": -0.75}, "gap": 5.56}, "one-shot HSE06": {"top": {"ionisation_energy": 5.36, "electron_affinity": -0.62}, "bottom": {"ionisation_energy": 5.36, "electron_affinity": -0.62}, "gap": 5.98}, "HSE06": {"top": {"ionisation_energy": 5.21, "electron_affinity": -0.86}, "bottom": {"ionisation_energy": 5.21, "electron_affinity": -0.86}, "gap": 6.07}}}, "r²SCAN+rVV10_structure": {"about": "Coordinations are Hoppe's effective ones, with their weighted bond lengths. An anion's charge is Bader's, with its hydrogens'. A face's anions are those down to 1.2 Å under its outer layer of cations.", "space_group_within_0.05_A": "P4/nmm", "its_cut_leaves_two_like_faces": true, "the_crystal": {"coordination": 6.0, "bond_A": 2.015, "bader_charge_e": 2.47, "anions": ["1 N on 6 cations at 2.01 Å, -2.47 e"]}, "layers_of_cations_from_the_top": {"coordination": [5.0, 6.0, 6.0, 5.0], "bond_A": [2.011, 2.021, 2.021, 2.011], "bader_charge_e": [2.44, 2.47, 2.47, 2.44]}, "spacings_between_them_A": [1.979, 2.032, 1.979], "their_changes_from_the_crystal's_percent": [-1.8, 0.8, -1.8], "each_face's_anions_and_any_foreign_ones_inside": {"top": ["1 N on 5 cations at 2.02 Å, -2.43 e"], "bottom": ["1 N on 5 cations at 2.02 Å, -2.43 e"]}, "cell_A": [[2.85, 0.0, 0.0], [0.0, 2.85, 0.0], [0.0, 0.0, 20.1]], "fractional_positions": {"N": "0.5006 0.4989 0.6525; 0.0005 0.9989 0.5499; 0.5005 0.4989 0.4501; 0.0005 0.9989 0.3475", "Al": "0.0005 0.9989 0.6490; 0.5005 0.4989 0.5505; 0.0005 0.9989 0.4495; 0.5005 0.4989 0.3510"}}, "run_times": ["a crystal's r²SCAN+rVV10 relaxation in VASP, with steps from PET-MAD, 2 runs (2 to 4 atoms): 84 to 162 s each on 8 vCPUs (AMD EPYC).", "a search of the faces with the learned potential PET-MAD, 2 runs (8 atoms): 44 to 52 s each on 16 vCPUs (AMD EPYC, Intel Xeon).", "a film's r²SCAN+rVV10 relaxation in VASP, with steps from PET-MAD (8 atoms): 191 s on 8 vCPUs (Intel Xeon).", "a film's single points in VASP, in r²SCAN+rVV10, r²SCAN, PBEsol and the LDA, with Bader's charges by critic2 (8 atoms): 152 s on 8 vCPUs (Intel Xeon).", "a film's one-shot HSE06 single point in VASP, after one in r²SCAN+rVV10 (8 atoms): 114 s on 8 vCPUs (AMD EPYC).", "a film's HSE06 single point in VASP, after one in r²SCAN+rVV10 (8 atoms): 207 s on 16 vCPUs (AMD EPYC).", "a crystal's single points in VASP, in r²SCAN+rVV10, r²SCAN, PBEsol and the LDA, with Bader's charges by critic2, 3 runs (2 to 4 atoms): 86 to 229 s each on 8 vCPUs (AMD EPYC).", "a crystal's one-shot HSE06 single point in VASP, after one in r²SCAN+rVV10, 3 runs (2 to 4 atoms): 55 to 73 s each on 8 vCPUs (AMD EPYC).", "a crystal's HSE06 single point in VASP, after one in r²SCAN+rVV10, 3 runs (2 to 4 atoms): 232 to 367 s each on 16 vCPUs (AMD EPYC)."]}